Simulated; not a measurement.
{"formula": "Ag2Au3In", "space_group": "Pmmn", "property": "electric field gradients and quadrupole couplings", "method": {"name": "r²SCAN", "program": "dft", "known_error": "These runs use's own PAW data, which differ from the ground state's."}, "notes": ["The gradients are for atoms at rest. Vzz is the tensor's principal value of largest size. A coupling is the size of eQVzz/h, for the isotope's tabulated quadrupole moment Q (Stone, IAEA, INDC(NDS)-0833, 2021). A site's number counts its element's sites in the structure's order.", "Spin–orbit coupling is left out, which can move the gradients at and beside Au and In. In our tests it moved some heavy elements' by next to nothing, and Bi's in Bi₂Se₃ by over half."], "caution": "Some of these results are doubtful; see the notes after them.", "values": {"sites": {"Ag": {"Vzz_1e21_V_per_m2": -3.55, "asymmetry": 0.57}, "Au1": {"Vzz_1e21_V_per_m2": -4.68, "asymmetry": 0.56, "Vzz_axis": "along b (towards a neighbouring Au)", "isotope": "197Au", "quadrupole_coupling_size_MHz": 61.9, "highest_NQR_line_MHz": 32.6}, "Au2": {"Vzz_1e21_V_per_m2": 5.81, "asymmetry": 0.05, "Vzz_axis": "along c", "isotope": "197Au", "quadrupole_coupling_size_MHz": 76.9, "highest_NQR_line_MHz": 38.4}, "In": {"Vzz_1e21_V_per_m2": null}}}, "structure": {"origin_choice": 2, "cell": {"a": 4.816, "b": 8.74, "c": 5.136}, "sites": [["Ag", "4e", 0.25, 0.0835, 0.0963], ["Au", "2a", 0.25, 0.25, 0.601], ["Au", "4e", 0.25, 0.5819, 0.5928], ["In", "2b", 0.25, 0.75, 0.0904]], "relaxed_in": "r²SCAN", "starting_structure": "a calculated one from the Alexandria database"}, "ground_state": {"method": "r²SCAN", "program": "dft", "energy_above_hull_meV_per_atom": 48, "magnetic_order": "none"}, "notes_on_the_results": {"notes": ["In 10²¹ V/m², Vzz comes out as −1.38 (asymmetry 0.77) at In. That isn't given as a value, since it changes much with the k-points.", "At Au1, a coarser mesh of k-points changes the gradient by 17%.", "At Au2, a coarser mesh of k-points changes the gradient by 20%.", "By Löwdin's projections in the DFT code, Au1's d orbitals hold 9.75 electrons, and dxy + dx²−y² − (dxz + dyz)/2 − dz² is −0.02, with z along the axis of Vzz; Au2's d orbitals hold 9.76 electrons, and dxy + dx²−y² − (dxz + dyz)/2 − dz² is +0.02, with z along the axis of Vzz. These counts move charge from anions to cations, so they compare only between sites with like neighbours, and to about 0.03 electron. A positive imbalance makes Vzz more positive, but uneven p orbitals, which aren't counted, often outweigh it.", "The gradient at Au1 and Au2 is less sure than the known error says. Those of linear gold(I) were 11 to 38% too small, and those of square-planar gold(III) up to 1.9 mm/s off, most of all where the measured one is near zero.", "At Ag, a coarser mesh of k-points may change the gradient by up to a quarter, or by 0.04 × 10²¹ V/m² where it is small.", "The remaining notes are on the crystal's structure and ground state.", "Another structure of this formula, one from Alexandria in space group P2/m, lies 6 meV per atom below the crystal."]}, "run_times": {"this_property": ["r²SCAN single point with electric field gradients (12 atoms, 900 k-points): 2.5 min on 4 vCPUs (Intel Xeon).", "r²SCAN single point with electric field gradients on a coarser k-mesh as a check (12 atoms, 392 k-points): 34 s on 4 vCPUs (Intel Xeon).", "r²SCAN single point (12 atoms, 392 k-points): 82 s on 4 vCPUs (Intel Xeon).", "Together these used 18 vCPU-minutes."]}}